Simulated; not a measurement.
{"formula": "Ba3Sn2As4", "space_group": "P2_1/c", "property": "relaxed structure and formation energy", "method": {"name": "r²SCAN+rVV10", "program": "dft", "known_error": "On compounds with a large volume per atom in our tests, it missed measured formation enthalpies by 0.06 eV per atom and volumes by 1.7% on average. Its competing phases and elements may have used any of our builds. Put on one zero, their energies agreed within 0.13 meV per atom in nine of ten, but about one magnetic run in fifty ended in another state."}, "notes": ["A learned potential took the relaxation's first steps, and DFT finished it. No distortion of lower symmetry was looked for, except any that an order of spins or orbitals brings, so the crystal may be unstable against one.", "The values with spin–orbit coupling rest on a further run, with no atom moved. All the others leave it out.", "The hull is built from a list of measured and predicted phases of these elements, in the same method. Most of those were relaxed by a learned potential and then loosely by DFT, which in a few left the potential's cell as it was.", "A label such as Ba1 counts that element's sites, in the structure's order.", "The formation energy is relative to bcc Ba, grey Sn and grey As."], "caution": "Some of these results are doubtful; see the notes after them.", "structure": {"cell": {"a": 8.075, "b": 19.899, "c": 7.948, "beta": 112.35}, "sites": [["Ba", "4e", 0.2116, 0.1827, 0.0083], ["Ba", "4e", 0.2588, 0.0646, 0.5122], ["Ba", "4e", 0.2623, 0.5604, 0.5068], ["Sn", "4e", 0.2097, 0.6231, 0.0239], ["Sn", "4e", 0.3154, 0.7416, 0.8996], ["As", "4e", 0.0004, 0.5539, 0.7496], ["As", "4e", 0.0357, 0.6827, 0.2153], ["As", "4e", 0.4881, 0.1999, 0.7852], ["As", "4e", 0.4978, 0.5645, 0.246]], "relaxed_in": "r²SCAN+rVV10", "before_relaxation": {"source": "a measured one from the Crystallography Open Database", "space_group": "P2_1/c", "cell": {"a": 8.066, "b": 19.861, "c": 7.931, "beta": 112.3}, "sites": [["Ba", "4e", 0.2114, 0.1829, 0.0082], ["Ba", "4e", 0.2588, 0.0645, 0.5123], ["Ba", "4e", 0.2624, 0.5602, 0.5071], ["Sn", "4e", 0.2101, 0.6236, 0.024], ["Sn", "4e", 0.3152, 0.7417, 0.9004], ["As", "4e", 0.0008, 0.5542, 0.7498], ["As", "4e", 0.0368, 0.6828, 0.215], ["As", "4e", 0.4894, 0.1999, 0.7852], ["As", "4e", 0.4979, 0.5653, 0.2461]]}}, "values": {"formation_energy_eV_per_atom": -1.022, "energy_above_hull_meV_per_atom": 0, "cohesive_energy_eV_per_atom": 3.89, "band_gap_eV": 0.98, "gap_is_direct": false, "least_direct_gap_eV": 1.07, "density_g_per_cm3": 5.34, "volume_Å3_per_atom": 32.81, "magnetic_order": "none", "formation_energy_with_spin_orbit_eV_per_atom": -1.022, "band_gap_with_spin_orbit_eV": 0.95, "least_direct_gap_with_spin_orbit_eV": 1.05, "dimensions_of_bonding": 3, "is_polar": false, "nearest_neighbours_Å": {"Sn–As": 2.59, "Ba–As": 3.25}, "neighbours": {"Ba1": "6 As at 3.32 to 3.49 Å [BaAs₆ octahedron, angles 82 to 103°]", "Ba2 and Ba3": "6 As at 3.25 to 3.51 Å [BaAs₆ octahedron, angles 79 to 103°]", "Sn1": "3 As (1 at 2.59, 1 at 2.60 and 1 at 2.71 Å) and 1 Sn at 2.81 Å [SnAs₃, with angles of 110, 113 and 118°]", "Sn2": "3 As (1 at 2.65 and 2 at 2.67 Å) and 1 Sn at 2.81 Å [SnAs₃, with angles of 110, 113 and 116°]", "As1 and As4": "1 Sn at 2.59 to 2.60 Å and 5 Ba at 3.25 to 3.37 Å", "As2 and As3": "2 Sn at 2.65 to 2.71 Å (93 to 97° apart) and 4 Ba at 3.34 to 3.51 Å"}, "shortest_distances_of_other_pairs_Å": {"Ba–Sn": 3.76}, "lowest_mixture_of_other_formulas": [{"formula": "Ba5Sn2As6", "space_group": "Pbam", "share_of_atoms": 0.722, "formation_energy_eV_per_atom": -1.119, "structure_is_by_analogy": true}, {"formula": "BaSn2As2", "space_group": "R-3m", "share_of_atoms": 0.278, "formation_energy_eV_per_atom": -0.662, "structure_is_by_analogy": true}], "energy_above_that_mixture_meV_per_atom": -30}, "measured": ["Measured at an unlisted temperature: a = 8.066 Å, b = 19.861 Å, c = 7.931 Å and β = 112.30° (Zeitschrift für Naturforschung B 39, 1151, 1984; COD 7223828). The relaxed volume is 0.5% larger. In the measured cell, the relaxed fractional coordinates put every atom within 0.02 Å of its measured place.", "Measured: volume 32.65 Å³/atom (diffraction)."], "notes_on_the_results": {"notes": ["Through its 6 As, Ba1 shares edges with 8 Ba and 1 Sn, and corners with 4 Ba (Ba–As–Ba 169 to 173°) and 8 Sn. Through their 6 As, Ba2 and Ba3 each share edges with 9 Ba and 2 Sn, and corners with 4 Ba (Ba–As–Ba 169 to 178°) and 4 Sn. Through its 3 As, Sn1 shares edges with 3 Ba, and corners with 8 Ba and 1 Sn (Sn–As–Sn 93°). Through its 3 As, Sn2 shares edges with 2 Ba, and corners with 8 Ba and 3 Sn (Sn–As–Sn 93 to 97°).", "Learned potentials relaxed some other structures of this formula and put them higher, and DFT didn't calculate them, so one may still be lower. The nearest is in space group C2/c, and is estimated to lie about 20 meV per atom higher.", "The relaxed crystal is itself among the listed phases, one from the Materials Project, and the Materials Project or the COD lists a sample in its space group.", "No moments survive from a start with parallel spins.", "The band gap is indirect, from Γ to a point near k = (0.49, 0.08, −0.45). The least direct gap lies at Γ. Here k is in the reciprocal axes of the conventional cell.", "At its size, the gap in r²SCAN+rVV10 is typically 20 to 40% too narrow, by our tests, and can be under half the real one."]}, "run_times": {"relaxation_and_ground_state": ["The learned potential PET-MAD, first guess at the structure, which DFT may not use (36 atoms): 12 s on 4 vCPUs (AMD EPYC).", "r²SCAN+rVV10 single point, 3 runs (36 atoms): from 15 s (12 k-points) to 39 s (48 k-points) on 16 vCPUs (AMD EPYC), summing to 80 s.", "r²SCAN+rVV10 relaxation, 2 runs (36 atoms): 25 s (20 k-points, 2 steps) and 38 s (8 k-points, 7 steps) on 16 vCPUs (AMD EPYC).", "r²SCAN+rVV10 single point with band energies, 3 runs (36 atoms, 20 k-points): from 27 s (bands at 10 k-points) to 61 s (bands at 54 k-points) on 16 vCPUs (AMD EPYC), summing to 2.1 min.", "r²SCAN+rVV10+SOC single point with band energies (36 atoms, 12 k-points, bands at 14 k-points): 94 s on 16 vCPUs (AMD EPYC).", "Together these used 97 vCPU-minutes."]}}